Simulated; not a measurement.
{"formula": "SmAgPb", "space_group": "P6_3mc", "property": "optical response and colour of a metal", "method": {"name": "r²SCAN", "program": "our DFT code", "known_error": "In our tests on 21 metals, its reflectance near 633 nm missed the measured one by 4 percentage points in the median, but by 19 to 28 in copper, TiN and AuAl₂, and in an earlier test by 38 in VN."}, "notes": ["The spectrum is that of independent particles, without local fields or spin–orbit coupling. The free electrons' damping isn't calculated, but taken as 0.1 eV. The transitions between bands are smeared by 0.1 eV, and their lifetimes, which would smooth peaks and dips, are left out.", "A reflectance is a flat surface's at normal incidence, and the colour is that of its mirror reflection in daylight. They and ε are means over polarisations. The film is free-standing and has that mean ε, and the sunlight is AM1.5G. The sphere is far smaller than the wavelength, and a value for a range is a mean over photon energy. The dip is the lowest clear local minimum from 390 to 750 nm, and its place is only rough.", "The lowest plasmon is taken as the first energy at which ε₁ rises through zero with an ε₂ under 2, or under 5 if that zero is sharp. The strongest peak of energy loss can lie far higher. Over 8 eV ε₁ often grazes zero, so the plasmon can be many eV wide, and another zero could have counted. Its energy hasn't been tested against measurement.", "The remaining notes are on the crystal's structure and ground state.", "The ground state's values with spin–orbit coupling are our DFT code's without it, plus the changes that VASP finds in r²SCAN, since our DFT code can't add it with our PAW files that hold 4f electrons in the core."], "caution": "The crystal's structure or ground state is in some doubt; see the notes after the results.", "values": {"unscreened_plasma_energy_of_free_electrons_eV": 1.71, "least_unscreened_plasma_energy_over_polarisations_eV": 1.22, "polarisation_of_plasmon_and_onset": "across c", "lowest_plasmon_eV": 11.1, "interband_onset_eV": null, "reflectance_percent": {"450 nm": 48, "550 nm": 54, "633 nm": 57, "650 nm": 58}, "permittivity_at_633_nm": {"ε1": 4.3, "ε2": 30}, "dip_in_reflectance": {"wavelength_nm": 430, "reflectance_percent": 47}, "interband_ε2": {"0.5 eV": 3.8, "0.75 eV": 13, "1 eV": 23, "1.25 eV": 19, "1.5 eV": 20, "2 eV": 28, "3 eV": 16, "5 eV": 7.6}, "colour_CIELAB": {"L*": 78, "a*": 0, "b*": 5, "C*": 5}, "sunlight_absorbed_by_an_opaque_piece_percent": 48, "daylight_through_a_10_nm_film_percent": 20, "width_of_hyperbolic_range_eV": 0.0, "absorption_of_a_small_sphere_in_water_um2_per_um3": {"400 to 700 nm": 12, "700 to 1350 nm": 2.8}, "mean_interband_ε2_from_800_to_2500_nm": 17}, "structure": {"cell": {"a": 4.818, "c": 7.634}, "sites": [["Sm", "2a", 0, 0, 0], ["Ag", "2b", "1/3", "2/3", 0.1863], ["Pb", "2b", "1/3", "2/3", 0.7814]], "relaxed_in": "r²SCAN", "starting_structure": "a calculated one from the Materials Project"}, "ground_state": {"method": "r²SCAN", "program": "our DFT code", "energy_above_hull_meV_per_atom": 0, "magnetic_order_without_4f_moments": "none"}, "notes_on_the_results": {"notes": ["Our DFT code found the electrons' ground state again for the spectrum, with its own PAW datasets, at the structure that an earlier build had relaxed. The spectrum's ε₁ includes, at each photon energy, the part from the empty bands above those that are summed, and from the atoms' cores where their datasets allow that.", "The free electrons' plasma energy is 1.71 eV (1.9 across c and 1.2 along c). The plasmon is given for light polarised across c, where the crystal conducts best. That polarisation's ε₁ first rises through zero at 0.35 eV, but with an ε₂ of 12 that is too damped to count as a plasmon. The lowest zero that is sharp, or has little loss, is the plasmon at 11.10 eV. By axis, the lowest plasmons are: none under 8 eV (a zero at 0.35 eV is too damped) across c and 6.60 eV (a zero at 0.21 eV is too damped) along c.", "Up to 8 eV, the mean ε₂ of the transitions between bands has local peaks of 25 at 1.0 eV and 34 at 1.8 eV. For light polarised across c, the ε₂ of the transitions between bands is already over 1 at 0.3 eV, the lowest energy that is looked at, so no onset is given. A clear window, in which it stays under 1 just above the plasmon, is looked for only where the plasmon lies under 5 eV.", "At 633 nm, depending on the polarisation, it reflects 55% across c and 62% along c, a contrast of 8 points by the unrounded values.", "The absorption of a small sphere of it in water has no strong, clear peak between 0.5 and 5 eV, but rises to 65 μm² per μm³ by 5 eV. The sphere's plasmon needs ε₁ near −3.5 and a small ε₂.", "From 2.08 eV to 3.33 eV, ε₁ is negative for one polarisation and positive for another, and that is the widest of several such stretches. But to count as hyperbolic it has to be larger in size than ε₂ in both, and no such range is 0.05 eV wide. Within that stretch it comes nearest at 2.36 eV, where ε is 4.7 + 18i across c and −7.4 + 22i along c.", "r²SCAN puts the filled d bands of Ag too high, so any transitions from them begin too low, in a true metal by some tenths of an eV. The 4f electrons of Sm are held in the core, so their absorption is missing.", "ε₁ only grazes zero at the plasmon of 11.10 eV, so a small change in ε₁ would remove that crossing. At energies just above the plasmon it stays under 0.02, and it turns negative again at 11.20 eV. Its widest positive stretch after that is from 12.31 eV to the spectrum's end, at 22.41 eV.", "The remaining notes are on the crystal's structure and ground state.", "Learned potentials relaxed some other structures of this formula and put them higher, and DFT didn't calculate them, so one may still be lower.", "Sm is calculated as trivalent, with its 4f electrons held in the core, so their moment and levels are left out. For the structure and ground state, its PAW file is pslibrary's, regenerated with an added f projector that was set by agreement with VASP."]}, "run_times": {"this_property": ["Our DFT code, r²SCAN single point with independent-particle optics (6 atoms, 486 k-points, 54 empty bands, k·p interpolation between the k-points): 16 s on 16 vCPUs (Intel Xeon)."]}}